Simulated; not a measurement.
{"formula": "C16H12F3NO2", "space_group": "P-1", "property": "band gap", "method": {"name": "HSE06, without phonons or spin–orbit coupling, but for the values that name the coupling", "program": "dft", "known_error": ""}, "notes": ["Coordinates of k are in the reciprocal axes of the conventional cell."], "structure": {"cell": {"a": 8.062, "b": 9.347, "c": 10.364, "alpha": 76.48, "beta": 76.58, "gamma": 63.43}, "sites": [["C", "2i", 0.042, 0.2236, 0.4693], ["C", "2i", 0.0486, 0.159, 0.3591], ["C", "2i", 0.207, 0.31, 0.9911], ["C", "2i", 0.2078, 0.1099, 0.2614], ["C", "2i", 0.1992, 0.238, 0.4849], ["C", "2i", 0.1964, 0.3083, 0.6017], ["C", "2i", 0.2316, 0.1389, 0.0177], ["C", "2i", 0.2197, 0.8196, 0.0518], ["C", "2i", 0.2253, 0.0464, 0.1377], ["C", "2i", 0.2612, 0.875, 0.1497], ["C", "2i", 0.269, 0.6562, 0.0578], ["C", "2i", 0.3471, 0.7622, 0.2556], ["C", "2i", 0.3592, 0.5444, 0.1618], ["C", "2i", 0.3965, 0.5981, 0.2614], ["C", "2i", 0.3629, 0.1275, 0.2815], ["C", "2i", 0.3611, 0.1889, 0.3914], ["H", "2i", 0.0859, 0.7367, 0.4602], ["H", "2i", 0.1071, 0.3811, 0.9203], ["H", "2i", 0.1581, 0.3662, 0.0818], ["H", "2i", 0.1481, 0.9046, 0.9708], ["H", "2i", 0.2577, 0.0838, 0.9296], ["H", "2i", 0.2372, 0.6157, 0.9803], ["H", "2i", 0.3394, 0.3182, 0.9431], ["H", "2i", 0.3802, 0.8019, 0.3327], ["H", "2i", 0.3995, 0.4166, 0.1648], ["H", "2i", 0.4661, 0.5125, 0.3432], ["H", "2i", 0.4876, 0.0927, 0.2073], ["H", "2i", 0.4845, 0.201, 0.4026], ["O", "2i", 0.1217, 0.9237, 0.7354], ["O", "2i", 0.2687, 0.7705, 0.581], ["N", "2i", 0.1255, 0.8459, 0.6539], ["F", "2i", 0.0217, 0.3947, 0.6582], ["F", "2i", 0.2834, 0.1922, 0.6991], ["F", "2i", 0.2861, 0.4068, 0.5656]], "relaxed_in": "r²SCAN+rVV10", "starting_structure": "a measured one from the Crystallography Open Database"}, "values": {"band_gap_eV": 2.45, "gap_type": "direct", "valence_top_at": "zone-boundary point k = (0.5, 0, 0.5)", "conduction_bottom_at": "zone-boundary point k = (0.5, 0, 0.5)", "least_direct_gap_eV": 2.45, "band_gap_with_spin_orbit_eV": 2.45}, "ground_state": {"method": "r²SCAN+rVV10", "program": "dft", "energy_above_hull_meV_per_atom": 362, "band_gap_eV": 1.67, "magnetic_order": "none"}, "notes_on_the_results": {"notes": ["The valence bands are as high at a point near k = (0.42, 0.14, 0.37), to within 0.01 eV.", "Spin–orbit coupling doesn't change the gap in r²SCAN on this structure, and so is taken not to change HSE06's.", "The remaining notes are on the crystal's structure and ground state.", "Its volume ends 7% smaller than in the measured structure from which it began. The calculation leaves out thermal and zero-point expansion."]}, "run_times": {"this_property": ["HSE06 single point with band energies (68 atoms, 18 k-points, bands at 7 k-points): 45 s on 32 vCPUs (Intel Xeon).", "r²SCAN single point, 2 runs (68 atoms): 14 s (18 k-points) and 43 s (60 k-points) on 16 vCPUs (Intel Xeon).", "r²SCAN single point with band energies, 3 runs (68 atoms, 18 k-points): from 15 s (bands at 15 k-points) to 43 s (bands at 70 k-points) on 16 vCPUs (Intel Xeon), summing to 89 s.", "r²SCAN+SOC single point with band energies (68 atoms, 18 k-points, with a search for the band edges over many further k-points): 37 s on 16 vCPUs (Intel Xeon).", "Together these used 73 vCPU-minutes.", "Of these, the runs added for a study of the band edges with spin–orbit coupling (methods run: r²SCAN, r²SCAN+SOC) used 49 vCPU-minutes.", "A calculation may also rest on runs that weren't added for it."]}}